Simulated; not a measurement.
{"formula": "VTe2", "space_group": "C2/m", "property": "phonon-limited electrical resistivity", "method": {"name": "An attempt at harmonic phonons and their coupling to each spin's electrons by linear response in PBEsol, without spin–orbit coupling", "program": "dft", "known_error": "It leaves out magnons and disorder of the spins, and in our tests it gave 0.24 to 0.79 times the measured resistivities of seven magnets that are ordered at 300 K, and Fe's current a polarisation of 21%, against 77% measured in a film (arXiv:2412.20531)."}, "notes": ["It's in PBEsol since we don't run r²SCAN's linear response on magnets.", "The remaining notes are on the crystal's structure and ground state.", "A real form can lie above another if it is made at high pressure or temperature. DFT can also misrank two forms, as r²SCAN puts rutile above anatase, and hcp Co above bcc.", "r²SCAN+rVV10 can give a metal moments that are too large, or that the real one lacks, and can choose the wrong order.", "r²SCAN's large moments on V made several metals' volumes over 5% too large in our tests."], "caution": "The crystal's structure or ground state is in some doubt; see the notes after the results.", "structure": {"cell": {"a": 14.315, "b": 3.788, "c": 9.068, "beta": 108.31}, "sites": [["V", "2a", 0, 0, 0], ["V", "4i", 0.3516, 0, 0.6945], ["Te", "4i", 0.0158, 0, 0.3064], ["Te", "4i", 0.2957, 0, 0.3734], ["Te", "4i", 0.3583, 0, 0.9842]], "relaxed_in": "r²SCAN+rVV10", "starting_structure": "a calculated one from the Materials Project"}, "values": {"resistivity_300K_microohm_cm": null}, "ground_state": {"method": "r²SCAN+rVV10", "program": "dft", "energy_above_hull_meV_per_atom": 93, "magnetic_order": "ferromagnetic", "kind_of_order_is_decided_in_this_method": false}, "notes_on_the_results": {"notes": ["No value is given. PBEsol loses its moments, so the response would be of another state than the ground state's. Either state may be the real one.", "The remaining notes are on the crystal's structure and ground state.", "The crystal lies 93 meV per atom above another structure of this formula, one built by analogy with a form of MnTe₂, in space group Pa-3.", "The magnetic order is undecided, since the lowest states are too close to rank with confidence."]}, "run_times": {"this_property": ["PBEsol single point (9 atoms, 36 k-points, spin-polarised): 10 s on 4 vCPUs (AMD EPYC).", "PBEsol relaxation, 4 runs (9 atoms): from 12 s (432 k-points, 4 steps) to 49 s (180 k-points, spin-polarised, 11 steps) on 16 vCPUs (AMD EPYC), summing to 98 s.", "Together these used 27 vCPU-minutes."]}}